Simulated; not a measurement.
{"formula": "Sc2ZrPd3", "space_group": "Cmmm", "property": "plasma frequency and Fermi velocity", "method": {"name": "r²SCAN", "program": "The DFT code and BoltzTraP2 26.3.1", "known_error": "In our tests on 28 metals, its plasma frequencies missed the measured ones by 13% in the median and were mostly too high, most of all in the magnets Fe and FeSn, at 1.7 and 2.6 times the measured."}, "notes": ["BoltzTraP2 interpolated the bands from 318 irreducible k-points. The sums over the Fermi surface are at 300 K, without spin–orbit coupling. The plasma frequency is Drude's, unscreened. All electrons are taken to have one mean free path λ, which isn't calculated. Correlations that make electrons heavier are left out."], "values": {"plasma_frequency_eV": 5.39, "rms_fermi_velocity_1e5_m_per_s": 4.97, "resistivity_times_mean_free_path_1e-16_ohm_m2": 8.99, "lowest_plasma_frequency_eV": 4.87, "highest_plasma_frequency_eV": 5.65, "resistivity_times_mean_free_path_along_best_axis_1e-16_ohm_m2": 8.15, "resistivity_times_mean_free_path_along_worst_axis_1e-16_ohm_m2": 11.1}, "structure": {"cell": {"a": 4.702, "b": 14.167, "c": 3.27}, "sites": [["Sc", "4i", 0, 0.3318, 0], ["Zr", "2a", 0, 0, 0], ["Pd", "2c", 0.5, 0, 0.5], ["Pd", "4j", 0, 0.1662, 0.5]], "relaxed_in": "r²SCAN", "starting_structure": "a calculated one from the Alexandria database"}, "ground_state": {"method": "r²SCAN", "program": "dft", "energy_above_hull_meV_per_atom": 39, "magnetic_order": "none"}, "notes_on_the_results": {"notes": ["The plasma frequency is 5.65 eV along c, 5.62 along a and 4.87 along b, with a root mean square of 5.39. On their own k-mesh, these sums have 0.82 states per eV and atom at the Fermi level.", "The resistivity times λ is 8.15 × 10⁻¹⁶ Ω m² along a, 8.31 along c and 11.1 along b, with a harmonic mean of 8.99."]}, "run_times": {"this_property": ["r²SCAN single point with band energies (6 atoms, 384 k-points, bands at 126 k-points): 16 s on 4 vCPUs (AMD EPYC).", "r²SCAN single point with band energies, 2 runs (6 atoms, 384 k-points): 8 s (bands at 318 k-points) and 8 s (bands at 320 k-points) on 16 vCPUs (AMD EPYC).", "BoltzTraP2, band interpolation and Boltzmann transport, 2 runs (6 atoms, 6 bands): 10 s (126 irreducible k-points) and 13 s (318 irreducible k-points) on 4 vCPUs (AMD EPYC).", "Together these used 6.9 vCPU-minutes."]}}